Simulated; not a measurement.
{"material": "amorphous Ti₀.₇Hf₀.₃O₁.₇₁N₀.₁₉ on InGaP₂", "family": "amorphous insulators on silicon, germanium and other cubic channels", "design": {"channel": "InGaP2", "host": "Ti", "guest": "Hf", "share": 0.3, "nitrogen": 0.1}, "what": "one periodic stack of amorphous Ti₀.₇Hf₀.₃O₁.₇₁N₀.₁₉ and InGaP₂(001), with two interfaces", "formula": "Ga24Hf14In24Ti32N10O89P40", "method": "A stack is periodic, with two abrupt interfaces on InGaP₂(001), and has no native oxide, interlayer, hydrogen or fixed charge. Both of the channel's faces end in Ga and In. The insulator has just enough extra anions to take the electrons of the faces' cut bonds. The channel is an unstrained, ordered cell of eight atoms, and not a random alloy. The insulator was melted and quenched between the faces by the learned potential PET-MAD, with every mass set to 25 u, under restraints that keep the channel whole, its back bonds free of anions, the anions apart and the film unpolarised. Then r²SCAN relaxed it for up to about eight steps at one k-point, with the channel's inner planes held, and lined up the two sides by the potentials at their atoms. The insulator's edges are medians over 6 cells of the glass alone, which PET-MAD quenched and r²SCAN relaxed. They are from PBE0 with 1/ε∞ of exact exchange, in one snapshot of PET-MAD's zero-point and 300 K vibrations. The channel's edges are HSE06's at r²SCAN's lattice, with the valence edge raised as spin–orbit coupling raises r²SCAN's. The code is our DFT code, but for the channel's lattice and spin–orbit shift and the glass's ε∞, which are VASP's.", "check_against_measurements": {"summary": "This method failed its check, against internal photoemission from one group on 12 channels and photoemission from seven groups on silicon. Between channels, a change in the insulator's conduction edge over the channel's valence edge was 0.68 eV off (root mean square), where 0.5 was allowed and predicting no change gives 0.70. A change of insulator was 0.69 eV off for electrons, against 0.64, and 0.87 for holes, against 0.92. Without silica, both were about twice as far off as predicting no change. Against internal photoemission, the conduction edges of insulators other than silica lay 0.5 eV too low on silicon, on average, and 0.5 eV too high on germanium. Barriers for holes were 0.7 eV too high on average, and Al₂O₃'s and HfO₂'s on silicon 0.9 to 2.3 eV too high. Nine of the alloy channels weren't compared, SiGe among them. The channel's gap, which the barrier for electrons subtracts, is unchecked, as are the density, the permittivity and the bonds.", "properties": {}}, "caveats": ["The potential feels no long-range field, and it sets where the ions near the interface end up, and so the interface's dipole. Melting eight pairs again in r²SCAN moved their mean barriers by up to 0.7 eV, and the standard errors leave that out.", "A stack has a gap if r²SCAN gives it over 0.3 eV at its one k-point. The others are averaged in, and the mean is unsound if they are the majority.", "By our own rule, a cell is partly crystallised if its cations' strongest Bragg peak is over half a perfect crystal's. Glassy ones have 0.15 to 0.4 of it, and some lie between.", "The hybrid's gaps of these glasses can miss those of real films by about 2 eV either way. Silica's is 9.9 eV against a measured 8.9 (Afanas'ev and Stesmans, 2000)."], "this_stack": {"electron_barrier_ev": 0.873, "hole_barrier_ev": 1.63, "r2scan_gap_at_one_k_point_ev": 1.759}, "mean_of_all_stacks": {"electron_barrier_ev": 0.681, "hole_barrier_ev": 1.821, "percent_with_a_gap": 100.0}, "partly_crystallised": false, "strongest_bragg_peak_of_the_cations": 0.198, "mean_atom_of_the_channel_faces": {"bonds_to_insulator_anions": 2.125, "bonds_to_insulator_cations": 0.25, "bonds_along_the_face": 0.0, "share_with_under_four_bonds": 0.0}, "largest_force_left_ev_angstrom": 0.151, "quench_ps": 13.8, "structure_from_learned_potential": {"lattice_angstrom": [[11.355, 0.0, 0.0], [0.0, 11.355, 0.0], [0.0, 0.0, 30.764]], "sites_fractional": [["Ga", 0.9834, 0.9703, 0.4559], ["In", 0.2919, 0.2748, 0.4585], ["Ga", 0.0248, 0.5269, 0.4576], ["In", 0.2529, 0.7432, 0.46], ["Ga", 0.4819, 0.0059, 0.4568], ["In", 0.7026, 0.201, 0.4706], ["Ga", 0.5274, 0.485, 0.4636], ["In", 0.7365, 0.7235, 0.4683], ["P", 0.1209, 0.3726, 0.4182], ["P", 0.3886, 0.1336, 0.4075], ["P", 0.1159, 0.8656, 0.4118], ["P", 0.4011, 0.6216, 0.4191], ["P", 0.6278, 0.3595, 0.4153], ["P", 0.8747, 0.1217, 0.4217], ["P", 0.6134, 0.8694, 0.4214], ["P", 0.8868, 0.6334, 0.4145], ["Ga", 0.9992, 0.2503, 0.372], ["In", 0.2482, 0.9999, 0.3687], ["Ga", 0.9978, 0.75, 0.3669], ["In", 0.2553, 0.5029, 0.3711], ["Ga", 0.5062, 0.2554, 0.3662], ["In", 0.7468, 0.9957, 0.3713], ["Ga", 0.5011, 0.7507, 0.3708], ["In", 0.7545, 0.4997, 0.3704], ["P", 0.1144, 0.125, 0.323], ["P", 0.3856, 0.375, 0.323], ["P", 0.1144, 0.625, 0.323], ["P", 0.3856, 0.875, 0.323], ["P", 0.6144, 0.125, 0.323], ["P", 0.8856, 0.375, 0.323], ["P", 0.6144, 0.625, 0.323], ["P", 0.8856, 0.875, 0.323], ["Ga", 0.0, 0.0, 0.2768], ["In", 0.25, 0.25, 0.2768], ["Ga", 0.0, 0.5, 0.2768], ["In", 0.25, 0.75, 0.2768], ["Ga", 0.5, 0.0, 0.2768], ["In", 0.75, 0.25, 0.2768], ["Ga", 0.5, 0.5, 0.2768], ["In", 0.75, 0.75, 0.2768], ["P", 0.1144, 0.375, 0.2307], ["P", 0.3856, 0.125, 0.2307], ["P", 0.1144, 0.875, 0.2307], ["P", 0.3856, 0.625, 0.2307], ["P", 0.6144, 0.375, 0.2307], ["P", 0.8856, 0.125, 0.2307], ["P", 0.6144, 0.875, 0.2307], ["P", 0.8856, 0.625, 0.2307], ["Ga", 0.0, 0.25, 0.1845], ["In", 0.25, 0.0, 0.1845], ["Ga", 0.0, 0.75, 0.1845], ["In", 0.25, 0.5, 0.1845], ["Ga", 0.5, 0.25, 0.1845], ["In", 0.75, 0.0, 0.1845], ["Ga", 0.5, 0.75, 0.1845], ["In", 0.75, 0.5, 0.1845], ["P", 0.1144, 0.125, 0.1384], ["P", 0.3856, 0.375, 0.1384], ["P", 0.1144, 0.625, 0.1384], ["P", 0.3856, 0.875, 0.1384], ["P", 0.6144, 0.125, 0.1384], ["P", 0.8856, 0.375, 0.1384], ["P", 0.6144, 0.625, 0.1384], ["P", 0.8856, 0.875, 0.1384], ["Ga", 0.9958, 0.0034, 0.0918], ["In", 0.2431, 0.257, 0.0907], ["Ga", 0.9962, 0.505, 0.0906], ["In", 0.2496, 0.7515, 0.0933], ["Ga", 0.4952, 0.0072, 0.0932], ["In", 0.7501, 0.2512, 0.0914], ["Ga", 0.4993, 0.5044, 0.0923], ["In", 0.7512, 0.7495, 0.0904], ["P", 0.1034, 0.3735, 0.0407], ["P", 0.3896, 0.1425, 0.0449], ["P", 0.1277, 0.8923, 0.0484], ["P", 0.3749, 0.6201, 0.0449], ["P", 0.6343, 0.4011, 0.0474], ["P", 0.867, 0.1113, 0.0422], ["P", 0.6074, 0.8823, 0.0484], ["P", 0.8987, 0.6417, 0.0426], ["Ga", 0.966, 0.2522, 0.9996], ["In", 0.2646, 0.0088, 0.999], ["Ga", 0.03, 0.7757, 0.9963], ["In", 0.2081, 0.5339, 0.9974], ["Ga", 0.516, 0.2761, 0.0068], ["In", 0.7079, 0.0057, 0.9906], ["Ga", 0.4771, 0.7697, 0.0073], ["In", 0.7768, 0.5118, 0.9925], ["O", 0.6124, 0.1643, 0.9756], ["O", 0.7615, 0.4606, 0.7474], ["O", 0.963, 0.8634, 0.7244], ["O", 0.5278, 0.4779, 0.5649], ["O", 0.1352, 0.9691, 0.7587], ["O", 0.7436, 0.7516, 0.5414], ["Ti", 0.3753, 0.4454, 0.5456], ["Hf", 0.9248, 0.4527, 0.7292], ["Ti", 0.6452, 0.6085, 0.7514], ["O", 0.9343, 0.9726, 0.8828], ["O", 0.1412, 0.9436, 0.8607], ["N", 0.4576, 0.3755, 0.6535], ["O", 0.3071, 0.5853, 0.5448], ["Ti", 0.7846, 0.4509, 0.5205], ["O", 0.5932, 0.7232, 0.792], ["N", 0.1026, 0.6589, 0.9636], ["O", 0.8623, 0.1104, 0.5429], ["Ti", 0.2909, 0.9518, 0.8362], ["O", 0.4823, 0.2437, 0.7742], ["Hf", 0.5078, 0.0914, 0.7308], ["O", 0.0142, 0.9141, 0.961], ["N", 0.501, 0.3684, 0.9549], ["Hf", 0.7628, 0.9826, 0.8809], ["O", 0.7516, 0.6505, 0.9508], ["O", 0.5064, 0.766, 0.8751], ["Ti", 0.7656, 0.1554, 0.7863], ["N", 0.098, 0.7553, 0.7958], ["O", 0.12, 0.19, 0.8617], ["Ti", 0.5332, 0.9102, 0.5989], ["O", 0.3919, 0.6233, 0.8012], ["Ti", 0.2841, 0.9519, 0.6202], ["O", 0.3727, 0.9728, 0.8888], ["O", 0.868, 0.5679, 0.8304], ["O", 0.7139, 0.2993, 0.8126], ["O", 0.7166, 0.3714, 0.9054], ["O", 0.7937, 0.0149, 0.7391], ["Hf", 0.64, 0.6221, 0.5704], ["O", 0.0179, 0.4056, 0.7849], ["Hf", 0.1589, 0.6745, 0.5567], ["O", 0.3076, 0.4164, 0.7736], ["O", 0.5733, 0.9293, 0.7552], ["O", 0.7489, 0.1553, 0.9042], ["Ti", 0.232, 0.9821, 0.5154], ["O", 0.1772, 0.245, 0.6662], ["Ti", 0.3216, 0.2659, 0.7927], ["O", 0.4325, 0.9024, 0.6427], ["Ti", 0.0109, 0.0632, 0.5609], ["N", 0.9394, 0.3678, 0.6669], ["O", 0.347, 0.9263, 0.4734], ["O", 0.3419, 0.3138, 0.5795], ["Ti", 0.122, 0.8059, 0.7392], ["O", 0.2002, 0.8203, 0.5206], ["O", 0.7367, 0.2994, 0.5281], ["O", 0.4276, 0.9754, 0.56], ["O", 0.1316, 0.6134, 0.4883], ["O", 0.3598, 0.8433, 0.8051], ["Ti", 0.8927, 0.7361, 0.6971], ["N", 0.6993, 0.9037, 0.9347], ["O", 0.272, 0.7661, 0.7184], ["Hf", 0.7232, 0.8625, 0.7888], ["Hf", 0.4237, 0.1562, 0.5539], ["O", 0.6574, 0.5976, 0.8755], ["Hf", 0.2067, 0.098, 0.7167], ["O", 0.9184, 0.3318, 0.8632], ["O", 0.4744, 0.2081, 0.8914], ["O", 0.2032, 0.064, 0.938], ["Hf", 0.2888, 0.1647, 0.8889], ["O", 0.0687, 0.7209, 0.6827], ["O", 0.1892, 0.0092, 0.5722], ["Ti", 0.3158, 0.5, 0.8243], ["Ti", 0.8276, 0.4585, 0.6367], ["O", 0.5506, 0.4663, 0.7268], ["Ti", 0.0459, 0.0247, 0.923], ["Hf", 0.7599, 0.0027, 0.6722], ["Ti", 0.4898, 0.5393, 0.6758], ["O", 0.1714, 0.5398, 0.8494], ["O", 0.7001, 0.0385, 0.8194], ["O", 0.2732, 0.5231, 0.9332], ["Hf", 0.4285, 0.8134, 0.748], ["O", 0.2002, 0.9854, 0.6655], ["O", 0.8443, 0.5773, 0.6756], ["Ti", 0.207, 0.6803, 0.6534], ["O", 0.3681, 0.1877, 0.7019], ["Hf", 0.7456, 0.1665, 0.5863], ["Ti", 0.0082, 0.2152, 0.6563], ["Ti", 0.4032, 0.8282, 0.9169], ["Ti", 0.5237, 0.6333, 0.8419], ["O", 0.3742, 0.8746, 0.9764], ["Ti", 0.6126, 0.3506, 0.7643], ["O", 0.7985, 0.5171, 0.5768], ["O", 0.5439, 0.7559, 0.5869], ["N", 0.9288, 0.1541, 0.7925], ["O", 0.956, 0.9255, 0.5823], ["O", 0.4347, 0.5067, 0.8689], ["Ti", 0.9676, 0.0198, 0.7511], ["O", 0.5551, 0.1086, 0.4976], ["O", 0.893, 0.8635, 0.4877], ["O", 0.2963, 0.1442, 0.5088], ["O", 0.0365, 0.183, 0.5981], ["O", 0.6111, 0.5001, 0.804], ["N", 0.6589, 0.5589, 0.4984], ["Ti", 0.1588, 0.6443, 0.9071], ["O", 0.1431, 0.5849, 0.6146], ["O", 0.2766, 0.289, 0.9329], ["Hf", 0.0294, 0.5883, 0.8114], ["O", 0.3494, 0.5956, 0.6631], ["O", 0.9009, 0.8962, 0.8031], ["Ti", 0.0217, 0.8447, 0.8397], ["O", 0.5347, 0.6793, 0.7132], ["O", 0.975, 0.17, 0.9438], ["O", 0.6772, 0.218, 0.7382], ["N", 0.0144, 0.1116, 0.7049], ["O", 0.8733, 0.3615, 0.9683], ["O", 0.522, 0.7292, 0.9515], ["O", 0.2309, 0.7898, 0.6085], ["O", 0.3611, 0.1208, 0.617], ["O", 0.9819, 0.6923, 0.5533], ["Ti", 0.5679, 0.3731, 0.6117], ["O", 0.027, 0.7066, 0.8737], ["O", 0.8438, 0.1305, 0.6407], ["Ti", 0.0379, 0.2556, 0.8169], ["O", 0.919, 0.4516, 0.4934], ["O", 0.9851, 0.6065, 0.7455], ["Ti", 0.5954, 0.2532, 0.9232], ["O", 0.727, 0.3283, 0.6249], ["O", 0.7245, 0.825, 0.8538], ["N", 0.4097, 0.3888, 0.4911], ["O", 0.6761, 0.0022, 0.6022], ["O", 0.6208, 0.5392, 0.6343], ["O", 0.2716, 0.7555, 0.9002], ["Ti", 0.8932, 0.8153, 0.5452], ["Hf", 0.7463, 0.4594, 0.8478], ["O", 0.5712, 0.2235, 0.5816], ["O", 0.8036, 0.8313, 0.6631], ["O", 0.3653, 0.9857, 0.7334], ["O", 0.0777, 0.0349, 0.501], ["Ti", 0.8584, 0.2754, 0.9126], ["O", 0.3242, 0.1033, 0.8227], ["O", 0.176, 0.2152, 0.7711], ["Ti", 0.6642, 0.741, 0.9168], ["Ti", 0.3319, 0.2564, 0.6471], ["Ti", 0.3775, 0.4037, 0.917], ["O", 0.7696, 0.7234, 0.7435], ["O", 0.5995, 0.06, 0.6789], ["O", 0.313, 0.3271, 0.8484]]}, "structure_after_r2scan": {"lattice_angstrom": [[11.355, 0.0, 0.0], [0.0, 11.355, 0.0], [0.0, 0.0, 30.764]], "sites_fractional": [["Ga", 0.9777, 0.9688, 0.4556], ["In", 0.2925, 0.2692, 0.4591], ["Ga", 0.0194, 0.5227, 0.4579], ["In", 0.2498, 0.739, 0.4603], ["Ga", 0.4818, 0.0004, 0.4582], ["In", 0.6993, 0.1982, 0.4713], ["Ga", 0.523, 0.4871, 0.463], ["In", 0.7336, 0.7218, 0.4687], ["P", 0.1186, 0.368, 0.4194], ["P", 0.3903, 0.1296, 0.4082], ["P", 0.1141, 0.8645, 0.4124], ["P", 0.3989, 0.6213, 0.4185], ["P", 0.625, 0.3577, 0.4159], ["P", 0.872, 0.1221, 0.4216], ["P", 0.6127, 0.8664, 0.4212], ["P", 0.8855, 0.633, 0.415], ["Ga", 0.9979, 0.2489, 0.3718], ["In", 0.2472, 0.9986, 0.3688], ["Ga", 0.9968, 0.7487, 0.367], ["In", 0.2523, 0.4994, 0.3718], ["Ga", 0.5051, 0.2539, 0.3663], ["In", 0.7456, 0.9945, 0.3714], ["Ga", 0.4998, 0.75, 0.3703], ["In", 0.753, 0.498, 0.3709], ["P", 0.1144, 0.125, 0.323], ["P", 0.3856, 0.375, 0.323], ["P", 0.1144, 0.625, 0.323], ["P", 0.3856, 0.875, 0.323], ["P", 0.6144, 0.125, 0.323], ["P", 0.8856, 0.375, 0.323], ["P", 0.6144, 0.625, 0.323], ["P", 0.8856, 0.875, 0.323], ["Ga", 0.0, 0.0, 0.2768], ["In", 0.25, 0.25, 0.2768], ["Ga", 0.0, 0.5, 0.2768], ["In", 0.25, 0.75, 0.2768], ["Ga", 0.5, 0.0, 0.2768], ["In", 0.75, 0.25, 0.2768], ["Ga", 0.5, 0.5, 0.2768], ["In", 0.75, 0.75, 0.2768], ["P", 0.1144, 0.375, 0.2307], ["P", 0.3856, 0.125, 0.2307], ["P", 0.1144, 0.875, 0.2307], ["P", 0.3856, 0.625, 0.2307], ["P", 0.6144, 0.375, 0.2307], ["P", 0.8856, 0.125, 0.2307], ["P", 0.6144, 0.875, 0.2307], ["P", 0.8856, 0.625, 0.2307], ["Ga", 0.0, 0.25, 0.1845], ["In", 0.25, 0.0, 0.1845], ["Ga", 0.0, 0.75, 0.1845], ["In", 0.25, 0.5, 0.1845], ["Ga", 0.5, 0.25, 0.1845], ["In", 0.75, 0.0, 0.1845], ["Ga", 0.5, 0.75, 0.1845], ["In", 0.75, 0.5, 0.1845], ["P", 0.1144, 0.125, 0.1384], ["P", 0.3856, 0.375, 0.1384], ["P", 0.1144, 0.625, 0.1384], ["P", 0.3856, 0.875, 0.1384], ["P", 0.6144, 0.125, 0.1384], ["P", 0.8856, 0.375, 0.1384], ["P", 0.6144, 0.625, 0.1384], ["P", 0.8856, 0.875, 0.1384], ["Ga", 0.9968, 0.0018, 0.0918], ["In", 0.2446, 0.2546, 0.0906], ["Ga", 0.9964, 0.503, 0.0912], ["In", 0.2533, 0.7474, 0.0932], ["Ga", 0.4972, 0.0045, 0.0927], ["In", 0.7504, 0.2498, 0.0916], ["Ga", 0.5005, 0.501, 0.0922], ["In", 0.7504, 0.7497, 0.091], ["P", 0.1024, 0.373, 0.0416], ["P", 0.3875, 0.1345, 0.0445], ["P", 0.1246, 0.8829, 0.0494], ["P", 0.3766, 0.6146, 0.0442], ["P", 0.6312, 0.3951, 0.0462], ["P", 0.8657, 0.1083, 0.0431], ["P", 0.6105, 0.8806, 0.0472], ["P", 0.8915, 0.6331, 0.0435], ["Ga", 0.9605, 0.2553, 0.0023], ["In", 0.2627, 0.9956, 0.0002], ["Ga", 0.0174, 0.7622, 0.0], ["In", 0.2082, 0.5294, 0.9971], ["Ga", 0.5172, 0.2627, 0.0066], ["In", 0.719, 0.9952, 0.9878], ["Ga", 0.4799, 0.7644, 0.0076], ["In", 0.7697, 0.5069, 0.991], ["O", 0.6142, 0.152, 0.9751], ["O", 0.75, 0.4508, 0.7458], ["O", 0.9498, 0.8545, 0.7269], ["O", 0.5227, 0.4793, 0.5643], ["O", 0.1259, 0.9621, 0.7537], ["O", 0.7347, 0.7517, 0.5415], ["Ti", 0.3716, 0.4403, 0.5452], ["Hf", 0.9148, 0.4412, 0.7291], ["Ti", 0.6347, 0.6007, 0.7511], ["O", 0.9559, 0.9557, 0.8865], ["O", 0.1631, 0.9243, 0.8461], ["N", 0.4525, 0.3712, 0.6527], ["O", 0.2998, 0.5794, 0.5461], ["Ti", 0.7745, 0.4518, 0.52], ["O", 0.596, 0.7046, 0.7944], ["N", 0.0979, 0.655, 0.9643], ["O", 0.8613, 0.1129, 0.5414], ["Ti", 0.3146, 0.9316, 0.8308], ["O", 0.4771, 0.2327, 0.7734], ["Hf", 0.5074, 0.0895, 0.7272], ["O", 0.9727, 0.9072, 0.9731], ["N", 0.4936, 0.3499, 0.9539], ["Hf", 0.781, 0.9662, 0.876], ["O", 0.754, 0.6462, 0.9491], ["O", 0.4995, 0.7535, 0.8747], ["Ti", 0.757, 0.1444, 0.7846], ["N", 0.09, 0.7401, 0.7918], ["O", 0.1138, 0.1717, 0.8601], ["Ti", 0.5422, 0.9143, 0.6159], ["O", 0.3789, 0.6088, 0.8081], ["Ti", 0.2832, 0.9408, 0.6216], ["O", 0.3704, 0.9554, 0.8892], ["O", 0.8621, 0.5519, 0.8319], ["O", 0.7084, 0.2883, 0.8104], ["O", 0.7101, 0.3535, 0.9044], ["O", 0.789, 0.0092, 0.7381], ["Hf", 0.634, 0.625, 0.5728], ["O", 0.0088, 0.3928, 0.7839], ["Hf", 0.1502, 0.6694, 0.5553], ["O", 0.3051, 0.402, 0.7775], ["O", 0.566, 0.9242, 0.7525], ["O", 0.7578, 0.1363, 0.903], ["Ti", 0.2257, 0.9775, 0.5136], ["O", 0.1721, 0.2421, 0.6667], ["Ti", 0.3177, 0.2494, 0.795], ["O", 0.4168, 0.886, 0.6552], ["Ti", 0.0074, 0.0641, 0.5591], ["N", 0.9346, 0.3646, 0.6653], ["O", 0.3515, 0.9182, 0.4773], ["O", 0.3474, 0.3044, 0.5788], ["Ti", 0.11, 0.7994, 0.7365], ["O", 0.1947, 0.8153, 0.5203], ["O", 0.7283, 0.2992, 0.5284], ["O", 0.4455, 0.9645, 0.5727], ["O", 0.1269, 0.6085, 0.4886], ["O", 0.3638, 0.8278, 0.7918], ["Ti", 0.8835, 0.7272, 0.6968], ["N", 0.7087, 0.8971, 0.9306], ["O", 0.2564, 0.7606, 0.7114], ["Hf", 0.7121, 0.8514, 0.7877], ["Hf", 0.4249, 0.1399, 0.5561], ["O", 0.6508, 0.5832, 0.8763], ["Hf", 0.2021, 0.0975, 0.7147], ["O", 0.9171, 0.3163, 0.8636], ["O", 0.4666, 0.1917, 0.8916], ["O", 0.1851, 0.0294, 0.9384], ["Hf", 0.2747, 0.1358, 0.8883], ["O", 0.0528, 0.7127, 0.6818], ["O", 0.1987, 0.0013, 0.5704], ["Ti", 0.3066, 0.4811, 0.8289], ["Ti", 0.8233, 0.455, 0.6354], ["O", 0.5385, 0.4607, 0.7272], ["Ti", 0.0238, 0.0131, 0.9355], ["Hf", 0.7692, 0.9993, 0.6705], ["Ti", 0.4794, 0.5323, 0.6751], ["O", 0.1576, 0.5201, 0.8496], ["O", 0.6958, 0.028, 0.8189], ["O", 0.2553, 0.4949, 0.932], ["Hf", 0.4163, 0.8227, 0.7308], ["O", 0.1906, 0.9826, 0.6632], ["O", 0.8329, 0.5713, 0.675], ["Ti", 0.1953, 0.6719, 0.6522], ["O", 0.3689, 0.1863, 0.6988], ["Hf", 0.7434, 0.165, 0.5853], ["Ti", 0.0037, 0.2124, 0.6548], ["Ti", 0.3995, 0.8131, 0.9179], ["Ti", 0.513, 0.6168, 0.8428], ["O", 0.3705, 0.8618, 0.9774], ["Ti", 0.6032, 0.344, 0.7634], ["O", 0.788, 0.5199, 0.5766], ["O", 0.5662, 0.7631, 0.6021], ["N", 0.9205, 0.1429, 0.7932], ["O", 0.9558, 0.9269, 0.5814], ["O", 0.4305, 0.4842, 0.8714], ["Ti", 0.9635, 0.0154, 0.7502], ["O", 0.5545, 0.1013, 0.4997], ["O", 0.8862, 0.8652, 0.4882], ["O", 0.3007, 0.1362, 0.5096], ["O", 0.0407, 0.1804, 0.5968], ["O", 0.5997, 0.4839, 0.8041], ["N", 0.6519, 0.5601, 0.4985], ["Ti", 0.1514, 0.628, 0.9084], ["O", 0.1285, 0.5791, 0.613], ["O", 0.2708, 0.2535, 0.9351], ["Hf", 0.0212, 0.5754, 0.8109], ["O", 0.3377, 0.5871, 0.6616], ["O", 0.8923, 0.8908, 0.8081], ["Ti", 0.0298, 0.8347, 0.837], ["O", 0.5253, 0.6749, 0.7124], ["O", 0.9703, 0.1667, 0.9481], ["O", 0.6654, 0.2057, 0.7354], ["N", 0.0045, 0.1099, 0.7039], ["O", 0.8661, 0.3564, 0.9684], ["O", 0.5264, 0.7263, 0.9517], ["O", 0.2232, 0.7823, 0.6085], ["O", 0.3548, 0.113, 0.6186], ["O", 0.9728, 0.6928, 0.5518], ["Ti", 0.5609, 0.3699, 0.6102], ["O", 0.0297, 0.6984, 0.8717], ["O", 0.8441, 0.1347, 0.6395], ["Ti", 0.0262, 0.2459, 0.8192], ["O", 0.9103, 0.4516, 0.4938], ["O", 0.968, 0.5946, 0.7455], ["Ti", 0.5882, 0.2358, 0.9227], ["O", 0.7214, 0.3275, 0.6238], ["O", 0.7185, 0.8122, 0.8531], ["N", 0.4047, 0.3911, 0.4901], ["O", 0.689, 0.9999, 0.6025], ["O", 0.6102, 0.5337, 0.6348], ["O", 0.2704, 0.733, 0.9025], ["Ti", 0.8847, 0.8168, 0.5455], ["Hf", 0.7352, 0.4484, 0.848], ["O", 0.5682, 0.2157, 0.5829], ["O", 0.8052, 0.8287, 0.6613], ["O", 0.3557, 0.995, 0.7316], ["O", 0.0732, 0.0352, 0.5002], ["Ti", 0.8531, 0.2635, 0.9134], ["O", 0.3318, 0.0891, 0.8228], ["O", 0.1766, 0.2019, 0.7705], ["Ti", 0.665, 0.7358, 0.9145], ["Ti", 0.326, 0.2531, 0.6456], ["Ti", 0.3655, 0.3734, 0.9167], ["O", 0.7585, 0.7176, 0.7419], ["O", 0.5963, 0.0294, 0.6742], ["O", 0.3029, 0.3072, 0.8519]]}, "definitions": "The barrier for holes is the channel's valence edge less the insulator's, and that for electrons is the insulator's conduction edge less the channel's. By our own rule, the glass's valence edge passes over one filled level for every 20 anions, which in oxides usually puts it 0.2 to 0.7 eV under the highest, and with nitrogen can put it further. Its conduction edge passes over up to as many empty levels that are spread over fewer than ten atoms.", "run_times": ["r²SCAN and HSE06 on the channel's crystal in our DFT code (8 atoms): 85 s on 16 vCPUs (Intel Xeon).", "melt, quench and vibrations of the glass with PET-MAD, 6 runs (105 atoms): 2,094 to 2,647 s each on 4 vCPUs (AMD EPYC).", "r²SCAN relaxation of the glass in our DFT code, 6 runs (105 atoms): 173 to 1,359 s each on 16 vCPUs (AMD EPYC, Intel Xeon).", "levels of the glass in our DFT code, once with HSE06 and twice with dielectric-dependent PBE0, 6 runs (105 atoms): 289 to 811 s each on 16 vCPUs (AMD EPYC, Intel Xeon).", "melt and quench of the insulator on the channel with PET-MAD, 10 runs (233 atoms): 1,089 to 1,307 s each on 16 vCPUs (AMD EPYC).", "r²SCAN relaxation of the stack in our DFT code, 10 runs (233 atoms): 223 to 897 s each on 16 vCPUs (AMD EPYC, Intel Xeon)."]}